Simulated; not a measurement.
{"formula": "CaCu2O4", "space_group": "I4_1/a", "property": "infrared spectrum", "method": {"name": "r²SCAN, from the harmonic vibrations at Γ and the Born charges", "program": "dft", "known_error": "In our tests of r²SCAN on 200 measured infrared and Raman lines of 41 crystals, half of the frequencies were within 1.6% and nine in ten within 7%, soft ones worst, but no intensity was compared with a measurement."}, "notes": ["By symmetry, the optical modes are 3Ag + 4Bg + 4Eg, seen in Raman spectra alone; 6Au + 6Eu, seen in infrared spectra alone; and 6Bu, seen in neither.", "The lines are at their harmonic, transverse frequencies. Stability away from Γ wasn't calculated. Only some are described one by one, mostly the strongest. Intensities are areas, averaged over directions and for a mole of the formula as it's written. A relative one has the largest as 100, and is null where symmetry forbids the line. Brackets give the direction of the field that is absorbed. Only the main shares of the kinetic energy are given. A line with no motion named may still stretch bonds.", "The remaining notes are on the crystal's structure and ground state.", "In our tests on oxides and fluorides of Cu or Ag that is beyond divalent, the gap in r²SCAN was typically 45 to 65% narrower than HSE06's, which may itself be too wide."], "caution": "The crystal's structure or ground state is in some doubt; see the notes after the results.", "structure": {"origin_choice": 2, "cell": {"a": 5.705, "c": 9.392}, "sites": [["Ca", "4a", 0, 0.25, 0.125], ["Cu", "8d", 0, 0, 0.5], ["O", "16f", 0.1423, 0.0247, 0.3257]], "relaxed_in": "r²SCAN", "starting_structure": "a calculated one from the Materials Project"}, "values": {"infrared_active_lines": 12, "strongest_line_cm-1": 655, "its_intensity_km_per_mol": 772, "total_intensity_km_per_mol": 2637, "highest_polar_longitudinal_frequency_cm-1": 691, "lines": [{"frequency_cm-1": 173, "symmetry": "Au (∥ c)", "relative_intensity": 4, "raman_active": false, "kinetic_energy": "Cu 69%, O 18%"}, {"frequency_cm-1": 207, "symmetry": "Eu (⊥ c)", "relative_intensity": 15, "raman_active": false, "kinetic_energy": "Cu 59%, Ca 26%"}, {"frequency_cm-1": 226, "symmetry": "Au (∥ c)", "relative_intensity": 10, "raman_active": false, "kinetic_energy": "Ca 63%, Cu 34%"}, {"frequency_cm-1": 296, "symmetry": "Eu (⊥ c)", "relative_intensity": 20, "raman_active": false, "kinetic_energy": "Cu 63%, O 20%, Ca 17%"}, {"frequency_cm-1": 359, "symmetry": "Eu (⊥ c)", "relative_intensity": 24, "raman_active": false, "kinetic_energy": "O 88%"}, {"frequency_cm-1": 407, "symmetry": "Au (∥ c)", "relative_intensity": 16, "raman_active": false, "kinetic_energy": "O 81%, Cu 17%"}, {"frequency_cm-1": 579, "symmetry": "Eu (⊥ c)", "relative_intensity": 68, "raman_active": false, "kinetic_energy": "O 70%, Cu 30%", "motion": "stretches Cu–O"}, {"frequency_cm-1": 655, "symmetry": "Au (∥ c)", "relative_intensity": 100, "raman_active": false, "kinetic_energy": "O 76%, Cu 23%", "motion": "stretches Cu–O"}, {"frequency_cm-1": 663, "symmetry": "Eu (⊥ c)", "relative_intensity": 74, "raman_active": false, "kinetic_energy": "O 78%, Cu 22%", "motion": "stretches Cu–O"}, {"frequency_cm-1": 688, "symmetry": "Bu", "relative_intensity": null, "raman_active": false, "kinetic_energy": "O 85%", "motion": "stretches Cu–O"}], "all_absorbing_lines_cm-1": [173, 192, 197, 207, 226, 296, 359, 407, 579, 609, 655, 663], "their_relative_intensities": [4, 2, 9, 15, 10, 20, 24, 16, 68, 0, 100, 74]}, "ground_state": {"method": "r²SCAN", "program": "dft", "energy_above_hull_meV_per_atom": 0, "magnetic_order": "none"}, "notes_on_the_results": {"notes": ["The Born charges, as means over directions and each element's atoms, are 2.53 for Ca, 1.67 for Cu and −1.47 for O.", "The remaining notes are on the crystal's structure and ground state.", "Learned potentials relaxed some other structures of this formula and put them higher, and DFT didn't calculate them, so one may still be lower."]}, "run_times": {"this_property": ["r²SCAN DFPT Γ-point phonons, permittivity and Born charges with their ground state (14 atoms, 144 k-points, 288-point k-mesh for the field's response in a reduced basis): 1.9 min on one H100 GPU."]}}